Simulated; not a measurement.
{"series": "A molecule breaks one of a surface atom's bonds (the etchant: HF; the proton's relay: none; the surface: Si₀.₅Ge₀.₅(100)-(2×1), with one F on each dimer atom; the site: 3; the atom's end groups at first: F; the kind of bond: one to the solid; the earlier steps' gas: F₂)", "what_changes": "the number of earlier steps on that atom, and where an atom has unlike bonds the one that breaks", "about": "These values are gathered from the members' own records, and the series may have further members that aren't given here. A pair of members is compared in the methods that have both. The methods disagree on it if two put it in opposite orders, each by more than any stated margin, and it's otherwise too close to tell if one is within that margin. Signs are counted likewise. A percentage is null where the mean size is within the margin. Agreement between methods doesn't show that they're right.", "quantities": [{"quantity": "the barrier from the lowest earlier minimum on the surface to the saddle, in eV", "methods_and_checks": [{"for": ["0, (*Si)₂(*SiF)GeF, bond to *Si (a back bond)", "0, (*Si)₂(*SiF)GeF, bond to *SiF (a dimer bond)"], "about": "Plane-wave PAW DFT on slabs in the DFT code, with no zero-point terms. A learned potential proposed the structures, r²SCAN+rVV10 converged them, and any other method is a single point on those. Where 17 saddles from the same search were set against experiments, mostly for small molecules on silicon and metals, r²SCAN+rVV10's energy from the gas was off by 0.38 eV on average (70% of their mean size), and too low in 16. Against seven measured activation energies of eliminations from silanes, halodisilanes and germanes in the gas, r²SCAN+rVV10 with zero-point terms was off by 0.18 eV on average (8%), and missed our mark on the changes between like reactions (0.28 eV off, or about 100% of their mean size). On those molecules ωB97M-V (7%) and CCSD(T) (5%) met our marks. The highest step of one atom's removal didn't predict the measured activation energies of eight whole etches of Si and SiO₂, and missed our mark. Three of those, all by halogens or their atoms, had a stage for which no path to a stable product was found, and the other five were off by 0.8 eV on average (about 80%). RPBE has no dispersion term, so can put a state that dispersion binds, as it does a large adsorbed molecule, far too high. The methods' agreement is therefore also counted without it."}, {"for": ["1, (*Si)₂GeF₂, bond to *Si (a back bond)", "2, (*Si)GeF₃, bond to *Si (a back bond)"], "about": "Plane-wave PAW DFT on slabs in the DFT code, with no zero-point terms. A learned potential proposed the structures, r²SCAN+rVV10 converged them, and any other method is a single point on those. Where 17 saddles from the same search were set against experiments, mostly for small molecules on silicon and metals, r²SCAN+rVV10's energy from the gas was off by 0.38 eV on average (70% of their mean size), and too low in 16. Against seven measured activation energies of eliminations from silanes, halodisilanes and germanes in the gas, r²SCAN+rVV10 with zero-point terms was off by 0.18 eV on average (8%), and missed our mark on the changes between like reactions (0.28 eV off, or about 100% of their mean size). On those molecules ωB97M-V (7%) and CCSD(T) (5%) met our marks. The highest step of one atom's removal didn't predict the measured activation energies of eight whole etches of Si and SiO₂, and missed our mark. Three of those, all by halogens or their atoms, had a stage for which no path to a stable product was found, and the other five were off by 0.8 eV on average (about 80%). RPBE has no dispersion term, so can put a state that dispersion binds, as it does a large adsorbed molecule, far too high. The methods' agreement is therefore also counted without it. A value “on a cluster” is a hybrid's on the slab, corrected to the named method on a cluster that is cut from it, and so isn't independent of that hybrid's."}], "members": [{"member": "0, (*Si)₂(*SiF)GeF, bond to *Si (a back bond)", "note": "Its own record lists a doubt.", "r²SCAN+rVV10": 1.81, "HSE06-D3(BJ)": 1.94, "rev-vdW-DF2": 1.73, "RPBE": 1.74, "ωB97M-V": 2.05}, {"member": "0, (*Si)₂(*SiF)GeF, bond to *SiF (a dimer bond)", "note": "Its own record lists a doubt.", "r²SCAN+rVV10": 1.69, "HSE06-D3(BJ)": 1.72, "rev-vdW-DF2": 1.54, "RPBE": 1.56, "ωB97M-V": 1.86}, {"member": "1, (*Si)₂GeF₂, bond to *Si (a back bond)", "note": "Its own record lists a doubt.", "r²SCAN+rVV10": 1.9, "CCSD(T) on a cluster": 2.33, "HSE06-D3(BJ)": 2.05, "rev-vdW-DF2": 1.86, "RPBE": 1.79, "ωB97M-V": 2.22}, {"member": "2, (*Si)GeF₃, bond to *Si (a back bond)", "note": "Its own record lists a doubt. Earlier steps left its group in a pit, and the value includes the relief of any strain there.", "r²SCAN+rVV10": 2.04, "CCSD(T) on a cluster": 2.43, "HSE06-D3(BJ)": 2.19, "rev-vdW-DF2": 1.96, "RPBE": 1.93, "ωB97M-V": 2.35}], "agreement": {"margin": 0.03, "all methods but RPBE and CCSD(T) on a cluster": {"on_each_member's_sign": {"agree": 4, "disagree": 0}, "on_each_pair's_order": {"agree": 6, "disagree": 0}}, "all methods": {"on_each_member's_sign": {"agree": 4, "disagree": 0}, "on_each_pair's_order": {"agree": 6, "disagree": 0}}, "HSE06-D3(BJ) against r²SCAN+rVV10": {"on_each_member's_sign": {"agree": 4, "disagree": 0}, "on_each_pair's_order": {"agree": 6, "disagree": 0}, "mean_difference": 0.115, "mean_absolute_difference_as_percent_of_the_mean_size": 6.2, "mean_absolute_difference_in_changes_between_members_as_percent_of_their_mean_size": 33.3}, "rev-vdW-DF2 against r²SCAN+rVV10": {"on_each_member's_sign": {"agree": 4, "disagree": 0}, "on_each_pair's_order": {"agree": 6, "disagree": 0}, "mean_difference": -0.0875, "mean_absolute_difference_as_percent_of_the_mean_size": 4.7, "mean_absolute_difference_in_changes_between_members_as_percent_of_their_mean_size": 28.9}, "ωB97M-V against r²SCAN+rVV10": {"on_each_member's_sign": {"agree": 4, "disagree": 0}, "on_each_pair's_order": {"agree": 6, "disagree": 0}, "mean_difference": 0.26, "mean_absolute_difference_as_percent_of_the_mean_size": 14.0, "mean_absolute_difference_in_changes_between_members_as_percent_of_their_mean_size": 45.6}, "RPBE against r²SCAN+rVV10": {"on_each_member's_sign": {"agree": 4, "disagree": 0}, "on_each_pair's_order": {"agree": 6, "disagree": 0}, "mean_difference": -0.105, "mean_absolute_difference_as_percent_of_the_mean_size": 5.6, "mean_absolute_difference_in_changes_between_members_as_percent_of_their_mean_size": 15.8}, "CCSD(T) on a cluster against r²SCAN+rVV10": {"on_each_member's_sign": {"agree": 2, "disagree": 0}, "on_each_pair's_order": {"agree": 1, "disagree": 0}, "mean_difference": 0.41, "mean_absolute_difference_as_percent_of_the_mean_size": 20.8, "mean_absolute_difference_in_changes_between_members_as_percent_of_their_mean_size": 28.6}}}, {"quantity": "the largest rise on the whole way from the reactants to the products, any desorption included, in eV", "methods_and_checks": [{"for": ["0, (*Si)₂(*SiF)GeF, bond to *Si (a back bond)", "0, (*Si)₂(*SiF)GeF, bond to *SiF (a dimer bond)"], "about": "Plane-wave PAW DFT on slabs in the DFT code, with no zero-point terms. A learned potential proposed the structures, r²SCAN+rVV10 converged them, and any other method is a single point on those. Where 17 saddles from the same search were set against experiments, mostly for small molecules on silicon and metals, r²SCAN+rVV10's energy from the gas was off by 0.38 eV on average (70% of their mean size), and too low in 16. Against seven measured activation energies of eliminations from silanes, halodisilanes and germanes in the gas, r²SCAN+rVV10 with zero-point terms was off by 0.18 eV on average (8%), and missed our mark on the changes between like reactions (0.28 eV off, or about 100% of their mean size). On those molecules ωB97M-V (7%) and CCSD(T) (5%) met our marks. The highest step of one atom's removal didn't predict the measured activation energies of eight whole etches of Si and SiO₂, and missed our mark. Three of those, all by halogens or their atoms, had a stage for which no path to a stable product was found, and the other five were off by 0.8 eV on average (about 80%). RPBE has no dispersion term, so can put a state that dispersion binds, as it does a large adsorbed molecule, far too high. The methods' agreement is therefore also counted without it."}, {"for": ["1, (*Si)₂GeF₂, bond to *Si (a back bond)", "2, (*Si)GeF₃, bond to *Si (a back bond)"], "about": "Plane-wave PAW DFT on slabs in the DFT code, with no zero-point terms. A learned potential proposed the structures, r²SCAN+rVV10 converged them, and any other method is a single point on those. Where 17 saddles from the same search were set against experiments, mostly for small molecules on silicon and metals, r²SCAN+rVV10's energy from the gas was off by 0.38 eV on average (70% of their mean size), and too low in 16. Against seven measured activation energies of eliminations from silanes, halodisilanes and germanes in the gas, r²SCAN+rVV10 with zero-point terms was off by 0.18 eV on average (8%), and missed our mark on the changes between like reactions (0.28 eV off, or about 100% of their mean size). On those molecules ωB97M-V (7%) and CCSD(T) (5%) met our marks. The highest step of one atom's removal didn't predict the measured activation energies of eight whole etches of Si and SiO₂, and missed our mark. Three of those, all by halogens or their atoms, had a stage for which no path to a stable product was found, and the other five were off by 0.8 eV on average (about 80%). RPBE has no dispersion term, so can put a state that dispersion binds, as it does a large adsorbed molecule, far too high. The methods' agreement is therefore also counted without it. A value “on a cluster” is a hybrid's on the slab, corrected to the named method on a cluster that is cut from it, and so isn't independent of that hybrid's."}], "members": [{"member": "0, (*Si)₂(*SiF)GeF, bond to *Si (a back bond)", "note": "Its own record lists a doubt.", "r²SCAN+rVV10": 1.81, "HSE06-D3(BJ)": 1.94, "rev-vdW-DF2": 1.73, "RPBE": 1.74, "ωB97M-V": 2.05}, {"member": "0, (*Si)₂(*SiF)GeF, bond to *SiF (a dimer bond)", "note": "Its own record lists a doubt.", "r²SCAN+rVV10": 1.69, "HSE06-D3(BJ)": 1.72, "rev-vdW-DF2": 1.54, "RPBE": 1.56, "ωB97M-V": 1.86}, {"member": "1, (*Si)₂GeF₂, bond to *Si (a back bond)", "note": "Its own record lists a doubt.", "r²SCAN+rVV10": 1.9, "CCSD(T) on a cluster": 2.33, "HSE06-D3(BJ)": 2.05, "rev-vdW-DF2": 1.86, "RPBE": 1.79, "ωB97M-V": 2.22}, {"member": "2, (*Si)GeF₃, bond to *Si (a back bond)", "note": "Its own record lists a doubt. Earlier steps left its group in a pit, and the value includes the relief of any strain there.", "r²SCAN+rVV10": 2.04, "CCSD(T) on a cluster": 2.43, "HSE06-D3(BJ)": 2.19, "rev-vdW-DF2": 1.96, "RPBE": 2.03, "ωB97M-V": 2.35}], "agreement": {"margin": 0.03, "all methods but RPBE and CCSD(T) on a cluster": {"on_each_member's_sign": {"agree": 4, "disagree": 0}, "on_each_pair's_order": {"agree": 6, "disagree": 0}}, "all methods": {"on_each_member's_sign": {"agree": 4, "disagree": 0}, "on_each_pair's_order": {"agree": 6, "disagree": 0}}, "HSE06-D3(BJ) against r²SCAN+rVV10": {"on_each_member's_sign": {"agree": 4, "disagree": 0}, "on_each_pair's_order": {"agree": 6, "disagree": 0}, "mean_difference": 0.115, "mean_absolute_difference_as_percent_of_the_mean_size": 6.2, "mean_absolute_difference_in_changes_between_members_as_percent_of_their_mean_size": 33.3}, "rev-vdW-DF2 against r²SCAN+rVV10": {"on_each_member's_sign": {"agree": 4, "disagree": 0}, "on_each_pair's_order": {"agree": 6, "disagree": 0}, "mean_difference": -0.0875, "mean_absolute_difference_as_percent_of_the_mean_size": 4.7, "mean_absolute_difference_in_changes_between_members_as_percent_of_their_mean_size": 28.9}, "ωB97M-V against r²SCAN+rVV10": {"on_each_member's_sign": {"agree": 4, "disagree": 0}, "on_each_pair's_order": {"agree": 6, "disagree": 0}, "mean_difference": 0.26, "mean_absolute_difference_as_percent_of_the_mean_size": 14.0, "mean_absolute_difference_in_changes_between_members_as_percent_of_their_mean_size": 45.6}, "RPBE against r²SCAN+rVV10": {"on_each_member's_sign": {"agree": 4, "disagree": 0}, "on_each_pair's_order": {"agree": 6, "disagree": 0}, "mean_difference": -0.08, "mean_absolute_difference_as_percent_of_the_mean_size": 4.3, "mean_absolute_difference_in_changes_between_members_as_percent_of_their_mean_size": 35.1}, "CCSD(T) on a cluster against r²SCAN+rVV10": {"on_each_member's_sign": {"agree": 2, "disagree": 0}, "on_each_pair's_order": {"agree": 1, "disagree": 0}, "mean_difference": 0.41, "mean_absolute_difference_as_percent_of_the_mean_size": 20.8, "mean_absolute_difference_in_changes_between_members_as_percent_of_their_mean_size": 28.6}}}, {"quantity": "the saddle's energy from the gas, in eV", "methods_and_checks": [{"for": ["0, (*Si)₂(*SiF)GeF, bond to *Si (a back bond)", "0, (*Si)₂(*SiF)GeF, bond to *SiF (a dimer bond)"], "about": "Plane-wave PAW DFT on slabs in the DFT code, with no zero-point terms. A learned potential proposed the structures, r²SCAN+rVV10 converged them, and any other method is a single point on those. Where 17 saddles from the same search were set against experiments, mostly for small molecules on silicon and metals, r²SCAN+rVV10's energy from the gas was off by 0.38 eV on average (70% of their mean size), and too low in 16. Against seven measured activation energies of eliminations from silanes, halodisilanes and germanes in the gas, r²SCAN+rVV10 with zero-point terms was off by 0.18 eV on average (8%), and missed our mark on the changes between like reactions (0.28 eV off, or about 100% of their mean size). On those molecules ωB97M-V (7%) and CCSD(T) (5%) met our marks. The highest step of one atom's removal didn't predict the measured activation energies of eight whole etches of Si and SiO₂, and missed our mark. Three of those, all by halogens or their atoms, had a stage for which no path to a stable product was found, and the other five were off by 0.8 eV on average (about 80%). RPBE has no dispersion term, so can put a state that dispersion binds, as it does a large adsorbed molecule, far too high. The methods' agreement is therefore also counted without it."}, {"for": ["1, (*Si)₂GeF₂, bond to *Si (a back bond)", "2, (*Si)GeF₃, bond to *Si (a back bond)"], "about": "Plane-wave PAW DFT on slabs in the DFT code, with no zero-point terms. A learned potential proposed the structures, r²SCAN+rVV10 converged them, and any other method is a single point on those. Where 17 saddles from the same search were set against experiments, mostly for small molecules on silicon and metals, r²SCAN+rVV10's energy from the gas was off by 0.38 eV on average (70% of their mean size), and too low in 16. Against seven measured activation energies of eliminations from silanes, halodisilanes and germanes in the gas, r²SCAN+rVV10 with zero-point terms was off by 0.18 eV on average (8%), and missed our mark on the changes between like reactions (0.28 eV off, or about 100% of their mean size). On those molecules ωB97M-V (7%) and CCSD(T) (5%) met our marks. The highest step of one atom's removal didn't predict the measured activation energies of eight whole etches of Si and SiO₂, and missed our mark. Three of those, all by halogens or their atoms, had a stage for which no path to a stable product was found, and the other five were off by 0.8 eV on average (about 80%). RPBE has no dispersion term, so can put a state that dispersion binds, as it does a large adsorbed molecule, far too high. The methods' agreement is therefore also counted without it. A value “on a cluster” is a hybrid's on the slab, corrected to the named method on a cluster that is cut from it, and so isn't independent of that hybrid's."}], "members": [{"member": "0, (*Si)₂(*SiF)GeF, bond to *Si (a back bond)", "note": "Its own record lists a doubt.", "r²SCAN+rVV10": 1.23, "HSE06-D3(BJ)": 1.48, "rev-vdW-DF2": 1.24, "RPBE": 1.63, "ωB97M-V": 1.48}, {"member": "0, (*Si)₂(*SiF)GeF, bond to *SiF (a dimer bond)", "note": "Its own record lists a doubt.", "r²SCAN+rVV10": 1.11, "HSE06-D3(BJ)": 1.26, "rev-vdW-DF2": 1.05, "RPBE": 1.45, "ωB97M-V": 1.29}, {"member": "1, (*Si)₂GeF₂, bond to *Si (a back bond)", "note": "Its own record lists a doubt.", "r²SCAN+rVV10": 1.35, "CCSD(T) on a cluster": 1.82, "HSE06-D3(BJ)": 1.63, "rev-vdW-DF2": 1.41, "RPBE": 1.76, "ωB97M-V": 1.68}, {"member": "2, (*Si)GeF₃, bond to *Si (a back bond)", "note": "Its own record lists a doubt. Earlier steps left its group in a pit, and the value includes the relief of any strain there.", "r²SCAN+rVV10": 1.65, "CCSD(T) on a cluster": 2.13, "HSE06-D3(BJ)": 1.95, "rev-vdW-DF2": 1.7, "RPBE": 2.03, "ωB97M-V": 2.01}], "agreement": {"margin": 0.03, "all methods but RPBE and CCSD(T) on a cluster": {"on_each_member's_sign": {"agree": 4, "disagree": 0}, "on_each_pair's_order": {"agree": 6, "disagree": 0}}, "all methods": {"on_each_member's_sign": {"agree": 4, "disagree": 0}, "on_each_pair's_order": {"agree": 6, "disagree": 0}}, "HSE06-D3(BJ) against r²SCAN+rVV10": {"on_each_member's_sign": {"agree": 4, "disagree": 0}, "on_each_pair's_order": {"agree": 6, "disagree": 0}, "mean_difference": 0.245, "mean_absolute_difference_as_percent_of_the_mean_size": 18.4, "mean_absolute_difference_in_changes_between_members_as_percent_of_their_mean_size": 27.6}, "rev-vdW-DF2 against r²SCAN+rVV10": {"on_each_member's_sign": {"agree": 4, "disagree": 0}, "on_each_pair's_order": {"agree": 6, "disagree": 0}, "mean_difference": 0.015, "mean_absolute_difference_as_percent_of_the_mean_size": 3.4, "mean_absolute_difference_in_changes_between_members_as_percent_of_their_mean_size": 23.0}, "ωB97M-V against r²SCAN+rVV10": {"on_each_member's_sign": {"agree": 4, "disagree": 0}, "on_each_pair's_order": {"agree": 6, "disagree": 0}, "mean_difference": 0.28, "mean_absolute_difference_as_percent_of_the_mean_size": 21.0, "mean_absolute_difference_in_changes_between_members_as_percent_of_their_mean_size": 35.6}, "RPBE against r²SCAN+rVV10": {"on_each_member's_sign": {"agree": 4, "disagree": 0}, "on_each_pair's_order": {"agree": 6, "disagree": 0}, "mean_difference": 0.382, "mean_absolute_difference_as_percent_of_the_mean_size": 28.7, "mean_absolute_difference_in_changes_between_members_as_percent_of_their_mean_size": 13.2}, "CCSD(T) on a cluster against r²SCAN+rVV10": {"on_each_member's_sign": {"agree": 2, "disagree": 0}, "on_each_pair's_order": {"agree": 1, "disagree": 0}, "mean_difference": 0.475, "mean_absolute_difference_as_percent_of_the_mean_size": 31.7, "mean_absolute_difference_in_changes_between_members_as_percent_of_their_mean_size": 3.3}}}, {"quantity": "the adsorption energy, in eV", "methods_and_checks": [{"for": ["0, (*Si)₂(*SiF)GeF, bond to *Si (a back bond)", "0, (*Si)₂(*SiF)GeF, bond to *SiF (a dimer bond)"], "about": "Plane-wave PAW DFT on slabs in the DFT code, with no zero-point terms. A learned potential proposed the structures, r²SCAN+rVV10 converged them, and any other method is a single point on those. Where 17 saddles from the same search were set against experiments, mostly for small molecules on silicon and metals, r²SCAN+rVV10's energy from the gas was off by 0.38 eV on average (70% of their mean size), and too low in 16. Against seven measured activation energies of eliminations from silanes, halodisilanes and germanes in the gas, r²SCAN+rVV10 with zero-point terms was off by 0.18 eV on average (8%), and missed our mark on the changes between like reactions (0.28 eV off, or about 100% of their mean size). On those molecules ωB97M-V (7%) and CCSD(T) (5%) met our marks. The highest step of one atom's removal didn't predict the measured activation energies of eight whole etches of Si and SiO₂, and missed our mark. Three of those, all by halogens or their atoms, had a stage for which no path to a stable product was found, and the other five were off by 0.8 eV on average (about 80%). RPBE has no dispersion term, so can put a state that dispersion binds, as it does a large adsorbed molecule, far too high. The methods' agreement is therefore also counted without it."}, {"for": ["1, (*Si)₂GeF₂, bond to *Si (a back bond)", "2, (*Si)GeF₃, bond to *Si (a back bond)"], "about": "Plane-wave PAW DFT on slabs in the DFT code, with no zero-point terms. A learned potential proposed the structures, r²SCAN+rVV10 converged them, and any other method is a single point on those. Where 17 saddles from the same search were set against experiments, mostly for small molecules on silicon and metals, r²SCAN+rVV10's energy from the gas was off by 0.38 eV on average (70% of their mean size), and too low in 16. Against seven measured activation energies of eliminations from silanes, halodisilanes and germanes in the gas, r²SCAN+rVV10 with zero-point terms was off by 0.18 eV on average (8%), and missed our mark on the changes between like reactions (0.28 eV off, or about 100% of their mean size). On those molecules ωB97M-V (7%) and CCSD(T) (5%) met our marks. The highest step of one atom's removal didn't predict the measured activation energies of eight whole etches of Si and SiO₂, and missed our mark. Three of those, all by halogens or their atoms, had a stage for which no path to a stable product was found, and the other five were off by 0.8 eV on average (about 80%). RPBE has no dispersion term, so can put a state that dispersion binds, as it does a large adsorbed molecule, far too high. The methods' agreement is therefore also counted without it. A value “on a cluster” is a hybrid's on the slab, corrected to the named method on a cluster that is cut from it, and so isn't independent of that hybrid's."}], "members": [{"member": "0, (*Si)₂(*SiF)GeF, bond to *Si (a back bond)", "note": "Its own record lists a doubt.", "r²SCAN+rVV10": -0.58, "HSE06-D3(BJ)": -0.46, "rev-vdW-DF2": -0.49, "RPBE": -0.11, "ωB97M-V": -0.57}, {"member": "0, (*Si)₂(*SiF)GeF, bond to *SiF (a dimer bond)", "note": "Its own record lists a doubt.", "r²SCAN+rVV10": -0.58, "HSE06-D3(BJ)": -0.46, "rev-vdW-DF2": -0.49, "RPBE": -0.11, "ωB97M-V": -0.56}, {"member": "1, (*Si)₂GeF₂, bond to *Si (a back bond)", "note": "Its own record lists a doubt.", "r²SCAN+rVV10": -0.55, "CCSD(T) on a cluster": -0.5, "HSE06-D3(BJ)": -0.42, "rev-vdW-DF2": -0.45, "RPBE": -0.03, "ωB97M-V": -0.54}, {"member": "2, (*Si)GeF₃, bond to *Si (a back bond)", "note": "Its own record lists a doubt. Earlier steps left its group in a pit, and the value includes the relief of any strain there.", "r²SCAN+rVV10": -0.39, "CCSD(T) on a cluster": -0.3, "HSE06-D3(BJ)": -0.25, "rev-vdW-DF2": -0.27, "RPBE": 0.11, "ωB97M-V": -0.34}], "agreement": {"margin": 0.03, "all methods but RPBE and CCSD(T) on a cluster": {"on_each_member's_sign": {"agree": 4, "disagree": 0}, "on_each_pair's_order": {"agree": 3, "disagree": 0, "too_close_to_tell": 3}}, "all methods": {"on_each_member's_sign": {"agree": 2, "disagree": 1, "too_close_to_tell": 1}, "on_each_pair's_order": {"agree": 3, "disagree": 0, "too_close_to_tell": 3}}, "HSE06-D3(BJ) against r²SCAN+rVV10": {"on_each_member's_sign": {"agree": 4, "disagree": 0}, "on_each_pair's_order": {"agree": 3, "disagree": 0, "too_close_to_tell": 3}, "mean_difference": 0.128, "mean_absolute_difference_as_percent_of_the_mean_size": 24.3, "mean_absolute_difference_in_changes_between_members_as_percent_of_their_mean_size": 11.7}, "rev-vdW-DF2 against r²SCAN+rVV10": {"on_each_member's_sign": {"agree": 4, "disagree": 0}, "on_each_pair's_order": {"agree": 3, "disagree": 0, "too_close_to_tell": 3}, "mean_difference": 0.1, "mean_absolute_difference_as_percent_of_the_mean_size": 19.0, "mean_absolute_difference_in_changes_between_members_as_percent_of_their_mean_size": 16.7}, "ωB97M-V against r²SCAN+rVV10": {"on_each_member's_sign": {"agree": 4, "disagree": 0}, "on_each_pair's_order": {"agree": 3, "disagree": 0, "too_close_to_tell": 3}, "mean_difference": 0.0225, "mean_absolute_difference_as_percent_of_the_mean_size": 4.3, "mean_absolute_difference_in_changes_between_members_as_percent_of_their_mean_size": 21.7}, "RPBE against r²SCAN+rVV10": {"on_each_member's_sign": {"agree": 2, "disagree": 1, "too_close_to_tell": 1}, "on_each_pair's_order": {"agree": 3, "disagree": 0, "too_close_to_tell": 3}, "mean_difference": 0.49, "mean_absolute_difference_as_percent_of_the_mean_size": 93.3, "mean_absolute_difference_in_changes_between_members_as_percent_of_their_mean_size": 30.0}, "CCSD(T) on a cluster against r²SCAN+rVV10": {"on_each_member's_sign": {"agree": 2, "disagree": 0}, "on_each_pair's_order": {"agree": 1, "disagree": 0}, "mean_difference": 0.07, "mean_absolute_difference_as_percent_of_the_mean_size": 14.9, "mean_absolute_difference_in_changes_between_members_as_percent_of_their_mean_size": 25.0}}}, {"quantity": "the reaction energy, in eV", "methods_and_checks": [{"for": ["0, (*Si)₂(*SiF)GeF, bond to *Si (a back bond)", "0, (*Si)₂(*SiF)GeF, bond to *SiF (a dimer bond)"], "about": "Plane-wave PAW DFT on slabs in the DFT code, with no zero-point terms. A learned potential proposed the structures, r²SCAN+rVV10 converged them, and any other method is a single point on those. Where 17 saddles from the same search were set against experiments, mostly for small molecules on silicon and metals, r²SCAN+rVV10's energy from the gas was off by 0.38 eV on average (70% of their mean size), and too low in 16. Against seven measured activation energies of eliminations from silanes, halodisilanes and germanes in the gas, r²SCAN+rVV10 with zero-point terms was off by 0.18 eV on average (8%), and missed our mark on the changes between like reactions (0.28 eV off, or about 100% of their mean size). On those molecules ωB97M-V (7%) and CCSD(T) (5%) met our marks. The highest step of one atom's removal didn't predict the measured activation energies of eight whole etches of Si and SiO₂, and missed our mark. Three of those, all by halogens or their atoms, had a stage for which no path to a stable product was found, and the other five were off by 0.8 eV on average (about 80%). RPBE has no dispersion term, so can put a state that dispersion binds, as it does a large adsorbed molecule, far too high. The methods' agreement is therefore also counted without it."}, {"for": ["1, (*Si)₂GeF₂, bond to *Si (a back bond)", "2, (*Si)GeF₃, bond to *Si (a back bond)"], "about": "Plane-wave PAW DFT on slabs in the DFT code, with no zero-point terms. A learned potential proposed the structures, r²SCAN+rVV10 converged them, and any other method is a single point on those. Where 17 saddles from the same search were set against experiments, mostly for small molecules on silicon and metals, r²SCAN+rVV10's energy from the gas was off by 0.38 eV on average (70% of their mean size), and too low in 16. Against seven measured activation energies of eliminations from silanes, halodisilanes and germanes in the gas, r²SCAN+rVV10 with zero-point terms was off by 0.18 eV on average (8%), and missed our mark on the changes between like reactions (0.28 eV off, or about 100% of their mean size). On those molecules ωB97M-V (7%) and CCSD(T) (5%) met our marks. The highest step of one atom's removal didn't predict the measured activation energies of eight whole etches of Si and SiO₂, and missed our mark. Three of those, all by halogens or their atoms, had a stage for which no path to a stable product was found, and the other five were off by 0.8 eV on average (about 80%). RPBE has no dispersion term, so can put a state that dispersion binds, as it does a large adsorbed molecule, far too high. The methods' agreement is therefore also counted without it. A value “on a cluster” is a hybrid's on the slab, corrected to the named method on a cluster that is cut from it, and so isn't independent of that hybrid's."}], "members": [{"member": "0, (*Si)₂(*SiF)GeF, bond to *Si (a back bond)", "note": "Its own record lists a doubt.", "r²SCAN+rVV10": -0.04, "HSE06-D3(BJ)": 0.23, "rev-vdW-DF2": 0.07, "RPBE": 0.45, "ωB97M-V": 0.01}, {"member": "0, (*Si)₂(*SiF)GeF, bond to *SiF (a dimer bond)", "note": "Its own record lists a doubt.", "r²SCAN+rVV10": -0.87, "HSE06-D3(BJ)": -0.6, "rev-vdW-DF2": -0.68, "RPBE": -0.18, "ωB97M-V": -0.89}, {"member": "1, (*Si)₂GeF₂, bond to *Si (a back bond)", "note": "Its own record lists a doubt.", "r²SCAN+rVV10": -0.32, "CCSD(T) on a cluster": -0.24, "HSE06-D3(BJ)": -0.08, "rev-vdW-DF2": -0.18, "RPBE": 0.15, "ωB97M-V": -0.31}, {"member": "2, (*Si)GeF₃, bond to *Si (a back bond)", "note": "Its own record lists a doubt. Earlier steps left its group in a pit, and the value includes the relief of any strain there.", "r²SCAN+rVV10": 0.05, "CCSD(T) on a cluster": -0.03, "HSE06-D3(BJ)": 0.02, "rev-vdW-DF2": 0.0, "RPBE": -0.8, "ωB97M-V": 0.06}], "agreement": {"margin": 0.03, "all methods but RPBE and CCSD(T) on a cluster": {"on_each_member's_sign": {"agree": 2, "disagree": 1, "too_close_to_tell": 1}, "on_each_pair's_order": {"agree": 5, "disagree": 1}}, "all methods": {"on_each_member's_sign": {"agree": 1, "disagree": 3}, "on_each_pair's_order": {"agree": 3, "disagree": 3}}, "HSE06-D3(BJ) against r²SCAN+rVV10": {"on_each_member's_sign": {"agree": 2, "disagree": 1, "too_close_to_tell": 1}, "on_each_pair's_order": {"agree": 5, "disagree": 1}, "mean_difference": 0.188, "mean_absolute_difference_as_percent_of_the_mean_size": 63.3, "mean_absolute_difference_in_changes_between_members_as_percent_of_their_mean_size": 30.6}, "rev-vdW-DF2 against r²SCAN+rVV10": {"on_each_member's_sign": {"agree": 2, "disagree": 1, "too_close_to_tell": 1}, "on_each_pair's_order": {"agree": 5, "disagree": 1}, "mean_difference": 0.0975, "mean_absolute_difference_as_percent_of_the_mean_size": 38.3, "mean_absolute_difference_in_changes_between_members_as_percent_of_their_mean_size": 24.7}, "ωB97M-V against r²SCAN+rVV10": {"on_each_member's_sign": {"agree": 3, "disagree": 0, "too_close_to_tell": 1}, "on_each_pair's_order": {"agree": 6, "disagree": 0}, "mean_difference": 0.0125, "mean_absolute_difference_as_percent_of_the_mean_size": 7.0, "mean_absolute_difference_in_changes_between_members_as_percent_of_their_mean_size": 6.9}, "RPBE against r²SCAN+rVV10": {"on_each_member's_sign": {"agree": 1, "disagree": 3}, "on_each_pair's_order": {"agree": 3, "disagree": 3}, "mean_difference": 0.2, "mean_absolute_difference_as_percent_of_the_mean_size": 195.3, "mean_absolute_difference_in_changes_between_members_as_percent_of_their_mean_size": 152.6}, "CCSD(T) on a cluster against r²SCAN+rVV10": {"on_each_member's_sign": {"agree": 1, "disagree": 0, "too_close_to_tell": 1}, "on_each_pair's_order": {"agree": 1, "disagree": 0}, "mean_difference": 0.0, "mean_absolute_difference_as_percent_of_the_mean_size": 43.2, "mean_absolute_difference_in_changes_between_members_as_percent_of_their_mean_size": 43.2}}}]}